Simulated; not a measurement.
{"formula": "FeV(PO4)2F2", "space_group": "P-1", "property": "relaxed structure and formation energy", "method": {"name": "r²SCAN+U (U = 2.5 eV on Fe and 1 eV on V)", "program": "dft", "known_error": "On oxides and halides with a U in our tests, it missed measured formation enthalpies by 0.03 eV per atom and volumes by 1% on average. Its competing phases and elements may have used any of our builds. Put on one zero, their energies agreed within 0.13 meV per atom in nine of ten, but about one magnetic run in fifty ended in another state."}, "notes": ["DFT took every step of the relaxation. No distortion of lower symmetry was looked for, except any that an order of spins or orbitals brings, so the crystal may be unstable against one.", "The hull is built from a list of measured and predicted phases of these elements, in the same method. Most of those were relaxed by a learned potential and then loosely by DFT, which in a few left the potential's cell as it was.", "The energies of the metals with a U, and of O₂, F₂ and Cl₂, each have a shift that is fitted to measured formation enthalpies.", "In our tests on fluorides of Cr and Co, the method favoured the metal's higher valence by about 0.2 eV per metal atom, which bears on the energy above the hull.", "A label such as O1 counts that element's sites, in the structure's order.", "Our list of phases has no other structure of this formula, so none was compared.", "The relaxed crystal is itself among the listed phases, one from the Materials Project.", "Its gap is called direct or indirect in the zone of the magnetic cell, which is twice as large as the crystal's primitive cell and folds its bands.", "In our tests on oxides, the gap in r²SCAN with a U missed measured ones by 0.5 eV on average, and was about as often too wide as too narrow.", "r²SCAN+U can choose the wrong magnetic order, or give one to a crystal that really has none."], "caution": "Some of these results are doubtful; see the notes after them.", "values": {"formation_energy_eV_per_atom": -2.368, "energy_above_hull_meV_per_atom": 46, "band_gap_eV": 1.46, "gap_is_direct": false, "least_direct_gap_eV": 1.53, "density_g_per_cm3": 3.33, "volume_Å3_per_atom": 11.92, "magnetic_order": "antiferromagnetic", "kind_of_order_is_decided_in_this_method": true, "net_moment_μB_per_formula_unit": 0.0, "dimensions_of_bonding": 3, "is_polar": false, "nearest_neighbours_Å": {"P–O": 1.51, "V–O": 1.81, "V–F": 1.86, "Fe–O": 1.96}, "neighbours": {"Fe": "4 O at 1.96 Å and 2 F at 2.05 Å [FeO₄F₂ octahedron]", "V": "4 O (2 at 1.81 and 2 at 1.84 Å) and 2 F at 1.86 Å [VO₄F₂ octahedron]", "P": "4 O (2 at 1.51 and 2 at 1.56 Å)", "O1 and O2": "1 P at 1.51 Å and 1 Fe at 1.96 Å (P–O–Fe 133 to 140°)", "O3 and O4": "1 P at 1.56 Å and 1 V at 1.81 to 1.84 Å (P–O–V 139 to 155°)", "F": "1 V at 1.86 Å and 1 Fe at 2.05 Å (V–F–Fe 141°)"}, "shortest_distances_of_other_pairs_Å": {"Fe–V": 3.68}, "lowest_mixture_of_other_formulas": [{"formula": "VO(PO4)", "space_group": "P4/n", "share_of_atoms": 0.5, "formation_energy_eV_per_atom": -2.397, "structure_is_from": "the Materials Project"}, {"formula": "FeP3O9", "space_group": "Cc", "share_of_atoms": 0.309, "formation_energy_eV_per_atom": -2.302, "structure_is_from": "the Materials Project"}, {"formula": "FeF3", "space_group": "R-3c", "share_of_atoms": 0.191, "formation_energy_eV_per_atom": -2.638, "structure_is_from": "the Materials Project"}], "energy_above_that_mixture_meV_per_atom": 46, "lower_form_from_a_second_start": {"space_group": "P-1", "cell": {"a": 4.977, "b": 5.143, "c": 7.241, "alpha": 110.63, "beta": 109.64, "gamma": 87.84}, "sites": [["Fe", "1a", 0, 0, 0], ["V", "1h", 0.5, 0.5, 0.5], ["P", "2i", 0.1336, 0.3693, 0.7516], ["O", "2i", 0.1387, 0.1249, 0.8206], ["O", "2i", 0.1844, 0.6525, 0.9241], ["O", "2i", 0.1632, 0.6486, 0.4234], ["O", "2i", 0.3611, 0.3372, 0.6433], ["F", "2i", 0.3587, 0.1873, 0.2554]]}}, "structure": {"cell": {"a": 5.028, "b": 5.189, "c": 7.253, "alpha": 109.95, "beta": 107.28, "gamma": 93.64}, "sites": [["Fe", "1a", 0, 0, 0], ["V", "1h", 0.5, 0.5, 0.5], ["P", "2i", 0.0827, 0.3745, 0.746], ["O", "2i", 0.1458, 0.1431, 0.824], ["O", "2i", 0.1624, 0.664, 0.9136], ["O", "2i", 0.2389, 0.6834, 0.3847], ["O", "2i", 0.2453, 0.3637, 0.5914], ["F", "2i", 0.3639, 0.1929, 0.2497]], "relaxed_in": "r²SCAN+U (U = 2.5 eV on Fe and 1 eV on V)", "before_relaxation": {"source": "a calculated one from the Materials Project", "space_group": "P-1", "cell": {"a": 5.112, "b": 5.28, "c": 7.382, "alpha": 109.23, "beta": 107.18, "gamma": 94.56}, "sites": [["Fe", "1a", 0, 0, 0], ["V", "1h", 0.5, 0.5, 0.5], ["P", "2i", 0.0824, 0.3848, 0.7484], ["O", "2i", 0.1449, 0.1633, 0.8345], ["O", "2i", 0.1615, 0.675, 0.9064], ["O", "2i", 0.2371, 0.6786, 0.3826], ["O", "2i", 0.2465, 0.3656, 0.5961], ["F", "2i", 0.36, 0.1896, 0.2536]]}}, "notes_on_the_results": {"notes": ["Through its 4 O and 2 F, Fe shares corners with 2 V and 4 P. Through its 4 O and 2 F, V shares corners with 2 Fe and 4 P. Through its 4 O, P shares corners with 2 Fe and 2 V.", "Started from a learned potential's guess instead, DFT relaxes the crystal into another form, with space group P-1 and 11.62 Å³ per atom, which is 5 meV per atom lower. That form is antiferromagnetic, with moments of up to 4.06 μB within atomic spheres.", "Neighbours in that form: Fe has 4 O (2 at 1.95 and 2 at 1.97 Å) and 2 F at 2.05 Å [FeO₄F₂ octahedron]. V has 4 O (2 at 1.81 and 2 at 1.84 Å) and 2 F at 1.86 Å [VO₄F₂ octahedron]. P has 4 O at 1.50 to 1.57 Å. O1 and O2 have 1 P at 1.50 to 1.51 Å and 1 Fe at 1.95 to 1.97 Å (P–O–Fe 141°). O3 and O4 have 1 P at 1.55 to 1.57 Å and 1 V at 1.81 to 1.84 Å (P–O–V 141 to 148°). F has 1 V at 1.86 Å and 1 Fe at 2.05 Å (V–F–Fe 144°). The shortest Fe–V distance is 3.71 Å.", "The other values and the later notes are of the crystal, and not of that form.", "The formation energy is relative to Fe's fitted energy, V's fitted energy, black P (measured enthalpies usually start from red P or else from white P, which lies higher), O₂'s fitted energy and F₂'s fitted energy.", "Occupations of the d shells' natural orbitals, out of 1 for each spin, with U = 2.5 eV on Fe and 1 eV on V: Fe, majority 0.99 × 5 and minority 0.25, 0.16, 0.11, 0.09, 0.07; V, 0.37, 0.32, 0.29, 0.26 × 2 in both spins."]}, "run_times": {"relaxation_and_ground_state": ["The learned potential PET-OMat, first guess at the structure, which DFT may not use (14 atoms): 10 s on 4 vCPUs (Intel Xeon).", "r²SCAN+U single point, 37 runs (spin-polarised): from 6 s (14 atoms, 72 k-points, light settings) to 38 s (28 atoms, 140 k-points) on 16 vCPUs (AMD EPYC), summing to 7.2 min.", "r²SCAN+U single point, 3 runs (14 atoms): from 12 s (72 k-points, light settings) to 19 s (60 k-points, spin-polarised) on 4 vCPUs (AMD EPYC), summing to 43 s.", "r²SCAN+U relaxation, 3 runs (14 atoms, spin-polarised): from 13 s (72 k-points, 3 steps) to 21 s (72 k-points, 7 steps) on 16 vCPUs (AMD EPYC), summing to 48 s.", "r²SCAN+U single point with band energies, 3 runs (28 atoms, 140 k-points, spin-polarised): from 41 s (bands at 30 k-points) to 57 s (bands at 126 k-points) on 16 vCPUs (AMD EPYC), summing to 2.4 min.", "Together these used 2.8 vCPU-hours."]}}